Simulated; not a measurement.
{"property": "adsorption energy", "adsorbate": "CF", "adsorbate_name": "carbon monofluoride", "adsorbate_formula": "CF", "surface": "Ru(0001), with a full layer of H in fcc hollows", "series": ["Adsorption of CFx on Ru(0001), with a full layer of H in fcc hollows, changing the number of F", "Adsorption of CF on Ru(0001), changing how the surface is ended"], "definition": "The energy of the slab with one adsorbate, less those of the relaxed clean slab and the free adsorbate, so that a negative one means binding. It has no zero-point, thermal or spin–orbit term.", "method": "Plane-wave PAW DFT, with a dipole correction and Gaussian smearing of 0.2 eV, extrapolated to none. r²SCAN+rVV10 relaxed the slabs at a cutoff of 570 eV with a shifted 2×2 mesh, and their energies are single points with a shifted 3×3 mesh. rev-vdW-DF2, vdW-DF2 and RPBE each relaxed the lowest structure and its references again, with no search of its own (so a looser form may be lower in it) and with the slab scaled to its own lattice, at 510 eV (570 for vdW-DF2). The free adsorbate is in a box, at Γ with 0.01 eV of smearing. The DFT code's cutoffs are the middle of a smooth edge, and its single points have its search for lower electronic states. The slab's runs have no spin, and that with the adsorbate was tested for a magnetic state.", "slab": "The slab was cut from the bulk crystal, with 4 atomic layers. The lowest 2 are held at the bulk's places. Its cell has 64 Ru and 16 H, and one adsorbate on one side, which is 0.99 per nm².", "search": "The learned potential PET-MAD with D3 and another learned potential proposed poses from 208 starts and 24 further moves. DFT took a few steps in 10 trials, and went on to relax 5. The search was for the whole molecule, and didn't look for its reactions, whose products may lie much lower. Starts were put in contact, so a barrier may lie between the gas and a structure here.", "known_errors": "This sort of face wasn't checked against measurements. On others r²SCAN+rVV10 mostly bound small adsorbates too strongly, with mean errors of 23% for atoms, radicals and CO on bare metals, 31% for other molecules there and 41% on bare conducting compounds. Against the RPA on its own structures, on Cu, Ru, Mo and TiN, r²SCAN+rVV10 bound molecules more strongly by 0.42 eV on average (44%, in 38 cases), and atoms and radicals by 0.45 eV (12%, in 17). rev-vdW-DF2 did so by 21% and 13%. In 70 random cases, two searches that were at least as thorough as this one differed by over 0.05 eV in five (by up to 1.2 eV, or about 50%), and in a sixth only one of them found a minimum with the molecule whole. So a lower structure is missed in a few per cent or more. In 25 cases, 1.3 to 2 times the area moved the energy by 0.02 eV on average (1%), and 0.19 at most. On ten metallic faces two more held layers moved CO's and O's energies by 0.06 eV on average (2%), and by 0.13 at most.", "adsorption_energy_eV": {"r²SCAN+rVV10": -4.19, "rev-vdW-DF2": -4.17, "vdW-DF2": -3.34, "RPBE": -3.62}, "agreement": "The 4 functionals agree on the sign. They span 0.85 eV, or 20% of r²SCAN+rVV10's value.", "lower_product_from_another_start": {"about": "So in r²SCAN+rVV10 the whole adsorbate is at best metastable. The barrier to this wasn't calculated and may be high, and other products may lie lower.", "binding": "It has become CHF (with H from the slab, bonded to the surface's Ru). Within the slab 3 Ru–H bonds opened.", "energy_from_the_same_zero_eV": {"r²SCAN+rVV10": -4.22, "rev-vdW-DF2": -4.17, "vdW-DF2": -3.66, "RPBE": -3.61}}, "in_r²SCAN+rVV10": {"geometry": {"about": "A bond here is a distance within 0.4 Å of the sum of two covalent radii, or 0.3 Å with H.", "binding": "Its C is bonded to 3 Ru of the surface, in a hollow with no atom of the next layer beneath it. Within the slab 3 Ru–H bonds opened and 1 Ru–H bond formed.", "bonds_to_the_surface": {"adsorbate C to surface Ru (which had 3 H among its neighbours)": {"ang": [2.0, 2.01, 2.01], "bond_index_ICOBI": [0.7, 0.7, 0.69]}}, "height_of_its_lowest_C_over_the_outermost_Ru_ang": 1.36, "its_most_changed_bonds_free_and_adsorbed_ang": {"C–F": [[1.275, 1.318]]}, "largest_move_in_the_slab_but_for_H_ang": {"Ru": 0.14}, "shortest_distance_to_its_periodic_images_ang": 10.79}, "parts_of_the_energy_eV": {"straining_the_slab": 1.07, "straining_the_adsorbate": 0.04, "joining_the_two_in_those_shapes": -5.3}, "rVV10's_term_within_the_whole_eV": -0.18, "bader_charges_e": {"net_on_the_adsorbate's_atoms": -0.42, "at_its_closest_bonds_before_and_after": {"adsorbate C": [0.68, 0.25], "surface Ru (which had 3 H among its neighbours)": [0.21, 0.27]}}, "dipole_of_the_free_adsorbate_debye": 0.84, "work_function_clean_and_covered_eV": [5.08, 5.13], "d_band_centre_of_the_clean_site_from_the_fermi_level_eV": {"Ru": -1.82}, "moments_muB": {"free_adsorbate": 1.0, "clean_slab": 0.0, "slab_with_the_adsorbate": 0.0, "of_which_on_the_adsorbate_by_hirshfeld": 0.0}, "vibrations": {"about": "Harmonic and unscaled. The slab is fixed. Modes against the surface are rough, and those under 100 cm⁻¹ aren't listed.", "free_per_cm": [1294], "adsorbed_per_cm": [1205, 477, 471, 406, 159, 155], "change_of_zero_point_energy_on_adsorption_eV": 0.1}, "other_relaxed_structures": [{"binding": "Its C is bonded to 3 Ru of the surface, in a hollow with no atom of the next layer beneath it. Within the slab 4 Ru–H bonds opened and 2 Ru–H bonds formed.", "closest_bonds": ["adsorbate C to surface Ru (which had 3 H among its neighbours), 1.99 Å", "adsorbate C to surface Ru (which had 3 H among its neighbours), 1.99 Å"], "energy_from_the_same_zero_eV": -4.17}, {"binding": "Its C is bonded to 1 H and 3 Ru of the surface. Within the slab 2 Ru–H bonds opened.", "closest_bonds": ["adsorbate C to surface Ru (which had 3 H among its neighbours), 2.06 Å", "adsorbate C to surface Ru (which had 3 H among its neighbours), 2.06 Å"], "energy_from_the_same_zero_eV": -4.15}, {"binding": "Its C is bonded to 3 Ru of the surface, in a hollow with an atom of the next layer beneath it. Within the slab 3 Ru–H bonds formed.", "closest_bonds": ["adsorbate C to surface Ru (which had 3 H among its neighbours), 2.02 Å", "adsorbate C to surface Ru (which had 3 H among its neighbours), 2.02 Å"], "energy_from_the_same_zero_eV": -4.0}], "structure": {"about": "In Å, from the slab's nearest atom, with z along the outward normal.", "cell_ang": [[10.788, 0.0, 0.0], [-5.394, 9.343, 0.0], [0.0, 0.0, 24.0]], "adsorbate": ["C 1.33 -0.73 1.31", "F 1.33 -0.72 2.63"], "nearest_atoms_of_the_slab": ["Ru 0.00 0.00 0.00", "Ru 2.66 0.00 0.00", "Ru 1.33 -2.27 0.01", "H 2.69 1.58 0.97", "H -0.04 1.58 0.96", "H -1.36 -0.71 0.99", "H 0.01 -3.08 0.99", "H 4.03 -0.71 0.99", "H 2.65 -3.09 0.99", "H 1.33 2.40 1.67", "Ru 1.33 2.40 0.08", "Ru 4.05 -2.31 -0.07", "Ru -1.39 -2.31 -0.06", "Ru 2.68 -1.51 -2.17", "Ru -0.02 -1.51 -2.17", "Ru 1.33 0.82 -2.17"]}}, "as_the_other_functionals_relaxed_it": {"rev-vdW-DF2": {"lattice_longer_by_percent": 0.5, "bond_from_its_C_to_Ru_ang": 2.01}, "vdW-DF2": {"lattice_longer_by_percent": 3.6, "bond_from_its_C_to_Ru_ang": 2.04}, "RPBE": {"lattice_longer_by_percent": 1.4, "bond_from_its_C_to_Ru_ang": 2.02}}, "orbital_levels_from_the_vacuum_eV": {"about": "An empty level within 1.2 eV of the vacuum is left out.", "r²SCAN+rVV10": {"free_adsorbate": {"highest_filled": -5.08, "lowest_empty": -3.77}}}, "runs_below": "They are those on the slab with its adsorbate, and any that ran out of memory. The references' had like inputs, and are left out with their warnings. The first steps were stopped after six on purpose, which the DFT code can call a failure.", "run_times": ["relaxations with a learned potential, and not DFT (82 atoms): 32 s on one shared H100.", "search for poses with the learned potential PET-MAD-S 1.6.0 and D3 (82 atoms): 445 s on 16 vCPUs (AMD EPYC).", "r²SCAN+rVV10 first steps from several poses in the DFT code, 3 runs (82 atoms): 536 to 1,026 s each on 8 vCPUs (Intel Xeon).", "r²SCAN+rVV10 forces at displaced structures, for vibrations, in the DFT code (82 atoms): 540 s on 8 vCPUs (AMD EPYC).", "r²SCAN+rVV10 single point (82 atoms): 793 s on 16 vCPUs (AMD EPYC).", "r²SCAN+rVV10 single point, 4 runs (82 atoms): 346 to 781 s each on 8 vCPUs (AMD EPYC, Intel Xeon).", "rev-vdW-DF2 relaxation, 2 runs (82 atoms): 105 to 158 s each on 8 vCPUs (Intel Xeon).", "rev-vdW-DF2 single point, 2 runs (82 atoms): 159 to 317 s each on 8 vCPUs (Intel Xeon).", "vdW-DF2 relaxation, 2 runs (82 atoms): 148 to 150 s each on 8 vCPUs (AMD EPYC).", "vdW-DF2 single point, 2 runs (82 atoms): 91 to 154 s each on 8 vCPUs (AMD EPYC, Intel Xeon).", "RPBE relaxation, 2 runs (82 atoms): 78 to 206 s each on 8 vCPUs (AMD EPYC, Intel Xeon).", "RPBE single point, 2 runs (82 atoms): 86 to 303 s each on 8 vCPUs (AMD EPYC, Intel Xeon)."]}